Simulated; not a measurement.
{"material": "amorphous Si₇₉Mg₂₁ oxynitride with 58% N", "family": "silicate glasses and oxynitrides", "design": {"base": "Si", "second": "Mg", "second_percent": 21, "third": null, "third_percent": 0, "fourth": null, "fourth_percent": 0, "nitrogen": 58}, "nominal_atomic_percent": {"Mg": 8.8, "N": 33.71, "O": 24.41, "Si": 33.09}, "method": "One cell of this glass, which learned potentials quenched from the melt and DFT then relaxed. One cell's values scatter about the glass's. Springs kept the hot anions from pairing. So fast a quench leaves more disorder than a real glass has, and the composition may really crystallise or unmix. VASP then calculated the cells in r²SCAN+rVV10 at one k-point, without spin. A cell counts as relaxed if no force is over 0.15 eV/Å. A learned potential proposes how the ions follow a strain or a field, and directions in which it slides are pinned. That can leave one cell's modulus a fifth too high. The moduli are Voigt's averages, an upper bound. Neighbours are counted within 1.32 times the cation's usual distance to its three nearest anions, and their means are over the cations. The mean bond length averages each kind of bond's median. The formation energy is from the elements' crystals and molecules, whose runs had their own cutoff and k-meshes, with no correction. The electrons' responses are plain r²SCAN's. The spectrum is of independent electrons on a finer mesh, with the empty bands raised by HSE06's shift. Tauc's line is fitted where α is 30,000 to 200,000 per cm, and no gap is given where it ends well below the cells' lowest transitions. The index is at 633 nm, from ε∞ in a finite field, with that spectrum's dispersion.", "check_against_measurements": {"summary": "Against measurements on dense films and bulk glasses of oxides and oxynitrides, this method's mean error, and its root-mean-square error in a change, were: density 1% low and 5% (45 cases); Young's modulus 18% low and 21% (29 cases); index 1% high and 3% (34 cases); dielectric constant κ 3% low and 37% (76 cases); Tauc gap 13% low and 23% (31 cases, and 1 with no value). Over amorphous materials of all sorts, they were 1% high and 2% for 50 bond lengths, and 1% high and 13% for 53 coordination numbers. No formation energy or thermal conductivity was compared.", "properties": {"density": {"bar": "met", "least_change_taken_as_resolved": "12%"}, "Young's modulus": {"bar": "missed, with an error in a change of 21% (23% among films), against a bar of 11% and 64% for predicting no change", "least_change_taken_as_resolved": "26%"}, "refractive index": {"bar": "missed, with an error in a change of 4.1% among films, against a bar of 3.5% and 19% for predicting no change", "least_change_taken_as_resolved": "7%"}, "dielectric constant κ": {"bar": "missed, with an error in a change of 37% (45% among films), against a bar of 15% and 90% for predicting no change", "least_change_taken_as_resolved": "57%"}, "Tauc gap": {"bar": "missed, with an error in a change of 23%, against a bar of 9% and 39% for predicting no change", "least_change_taken_as_resolved": "26%"}, "mean bond length": {"bar": "missed, with an error in a change of 2.7% among films, against a bar of 2% and 22% for predicting no change", "least_change_taken_as_resolved": "4%"}, "mean coordination number": {"bar": "missed, with an error in a change of 13% (15% among films), against a bar of 10% and 69% for predicting no change", "least_change_taken_as_resolved": "17%"}}}, "atoms_in_the_cell": {"Mg": 9, "N": 34, "O": 24, "Si": 33}, "density_g_per_cm3": 2.768, "youngs_modulus_gpa": 169.45, "mean_coordination": 4.048, "mean_bond_length_angstrom": 1.789, "formation_energy_ev_per_atom": -1.818, "bulk_modulus_gpa": 117.173, "shear_modulus_gpa": 67.297, "failures": [], "structure_from_the_learned_potential": {"cubic_cell_side_angstrom": 10.64, "positions_angstrom": {"Mg": [[8.608, 5.896, 0.008], [5.884, 4.09, 9.802], [9.317, 3.222, 0.389], [1.368, 0.544, 5.158], [9.158, 9.489, 5.787], [4.732, 6.527, 0.499], [6.033, 0.41, 5.426], [1.935, 7.89, 3.014], [3.061, 9.111, 0.756]], "N": [[2.642, 0.653, 3.359], [1.195, 2.87, 9.396], [5.565, 10.279, 3.507], [1.431, 5.989, 2.782], [0.866, 0.254, 8.84], [1.569, 3.725, 4.775], [0.754, 8.193, 8.986], [7.21, 4.525, 3.198], [3.176, 2.819, 0.915], [3.495, 1.416, 8.938], [3.855, 6.987, 7.317], [8.087, 0.033, 4.45], [0.172, 6.814, 0.377], [10.608, 4.293, 7.111], [3.151, 6.217, 4.827], [5.602, 7.095, 3.825], [10.639, 0.421, 3.514], [6.956, 6.587, 1.325], [5.601, 1.968, 10.179], [6.6, 2.451, 5.137], [1.727, 1.886, 6.721], [5.677, 2.379, 2.364], [0.491, 3.912, 1.181], [7.368, 0.413, 1.476], [7.883, 9.141, 7.319], [5.288, 8.67, 8.374], [4.373, 0.271, 1.025], [9.686, 9.659, 0.05], [1.04, 1.14, 0.864], [4.604, 9.243, 5.633], [5.138, 4.664, 1.047], [3.738, 8.75, 2.742], [9.766, 4.946, 4.9], [3.894, 4.424, 3.373]], "O": [[7.138, 10.193, 9.692], [7.537, 8.765, 2.537], [8.721, 7.44, 9.353], [1.171, 6.553, 6.382], [5.599, 3.116, 7.745], [1.379, 9.367, 1.772], [9.204, 1.33, 10.317], [4.084, 2.57, 5.731], [5.46, 4.918, 5.634], [8.468, 2.302, 3.082], [6.869, 6.589, 7.586], [5.937, 0.534, 7.624], [9.403, 5.477, 2.141], [9.822, 2.141, 5.326], [2.946, 7.337, 10.571], [7.585, 4.166, 0.38], [1.52, 5.504, 9.066], [2.904, 4.486, 6.971], [8.237, 6.858, 3.943], [9.344, 6.989, 6.774], [2.698, 9.462, 7.58], [0.382, 9.67, 6.42], [5.292, 5.906, 9.391], [9.653, 4.568, 9.557]], "Si": [[4.73, 5.674, 4.353], [6.954, 2.854, 3.549], [1.245, 0.262, 2.411], [8.267, 10.617, 0.104], [9.287, 1.215, 4.035], [1.819, 1.629, 8.363], [3.868, 1.58, 10.612], [3.986, 10.505, 2.751], [0.336, 5.516, 1.628], [10.083, 8.12, 10.099], [10.349, 5.805, 6.32], [4.044, 8.701, 7.098], [4.357, 3.544, 1.995], [5.508, 3.329, 6.012], [6.711, 4.929, 1.572], [7.217, 10.241, 3.039], [0.402, 4.288, 8.781], [8.717, 5.345, 3.643], [5.353, 6.922, 8.171], [2.309, 5.014, 3.829], [7.055, 7.275, 2.867], [2.745, 6.041, 6.468], [6.608, 9.736, 8.229], [1.537, 6.901, 9.866], [8.17, 7.544, 7.741], [2.596, 3.148, 6.055], [0.037, 0.428, 10.309], [10.613, 3.54, 5.522], [1.493, 2.81, 0.512], [1.103, 9.477, 7.875], [5.16, 1.699, 8.503], [5.932, 1.226, 1.114], [4.829, 8.653, 4.076]]}}, "structure_relaxed_by_dft": {"cubic_cell_side_angstrom": 10.636, "positions_angstrom": {"Mg": [[8.602, 5.887, 0.006], [5.883, 4.084, 9.797], [9.311, 3.225, 0.391], [1.359, 0.532, 5.146], [9.145, 9.51, 5.791], [4.743, 6.529, 0.506], [6.019, 0.414, 5.42], [1.926, 7.906, 3.003], [3.066, 9.102, 0.756]], "N": [[2.633, 0.644, 3.356], [1.196, 2.867, 9.391], [5.557, 10.284, 3.507], [1.424, 5.999, 2.791], [0.867, 0.25, 8.834], [1.573, 3.719, 4.764], [0.75, 8.189, 8.975], [7.202, 4.529, 3.201], [3.176, 2.818, 0.913], [3.492, 1.417, 8.931], [3.842, 6.988, 7.334], [8.083, 0.038, 4.451], [0.172, 6.813, 0.376], [10.607, 4.285, 7.113], [3.156, 6.224, 4.833], [5.611, 7.092, 3.828], [10.628, 0.419, 3.506], [6.96, 6.583, 1.323], [5.599, 1.965, 10.175], [6.607, 2.443, 5.136], [1.723, 1.879, 6.708], [5.678, 2.378, 2.363], [0.491, 3.908, 1.189], [7.366, 0.407, 1.48], [7.882, 9.145, 7.322], [5.283, 8.668, 8.383], [4.371, 0.269, 1.021], [9.68, 9.655, 0.047], [1.043, 1.141, 0.859], [4.637, 9.238, 5.646], [5.131, 4.657, 1.043], [3.739, 8.748, 2.745], [9.758, 4.935, 4.905], [3.894, 4.434, 3.371]], "O": [[7.128, 10.203, 9.692], [7.532, 8.767, 2.541], [8.712, 7.437, 9.347], [1.164, 6.549, 6.389], [5.606, 3.115, 7.74], [1.378, 9.372, 1.754], [9.202, 1.336, 10.313], [4.094, 2.559, 5.737], [5.461, 4.913, 5.635], [8.463, 2.305, 3.078], [6.857, 6.597, 7.572], [5.933, 0.533, 7.612], [9.399, 5.465, 2.14], [9.823, 2.133, 5.326], [2.949, 7.333, 10.565], [7.579, 4.154, 0.378], [1.528, 5.499, 9.067], [2.902, 4.479, 6.957], [8.252, 6.864, 3.937], [9.335, 6.978, 6.778], [2.695, 9.469, 7.556], [0.369, 9.668, 6.41], [5.305, 5.902, 9.395], [9.655, 4.569, 9.564]], "Si": [[4.734, 5.675, 4.353], [6.947, 2.858, 3.547], [1.236, 0.268, 2.404], [8.265, 10.616, 0.107], [9.281, 1.217, 4.033], [1.818, 1.628, 8.354], [3.864, 1.581, 10.606], [3.984, 10.503, 2.748], [0.339, 5.513, 1.631], [10.079, 8.115, 10.094], [10.34, 5.796, 6.323], [4.047, 8.7, 7.103], [4.355, 3.542, 1.998], [5.52, 3.325, 6.013], [6.704, 4.923, 1.569], [7.213, 10.241, 3.045], [0.405, 4.284, 8.783], [8.715, 5.342, 3.644], [5.345, 6.918, 8.175], [2.31, 5.021, 3.831], [7.057, 7.275, 2.865], [2.743, 6.041, 6.471], [6.604, 9.736, 8.226], [1.535, 6.901, 9.859], [8.162, 7.545, 7.735], [2.6, 3.135, 6.04], [0.042, 0.425, 10.304], [10.619, 3.533, 5.524], [1.493, 2.809, 0.515], [1.099, 9.474, 7.864], [5.157, 1.697, 8.498], [5.929, 1.22, 1.119], [4.83, 8.646, 4.082]]}}, "run_times": ["melt and quench on the learned potential PET-MAD-S 1.6 (with VASP's single points, to correct its pressure), 6 runs (96 to 103 atoms): 4,830 to 5,321 s each on 4 vCPUs (AMD EPYC).", "r²SCAN+rVV10 relaxation in VASP, 6 runs (96 to 103 atoms): 200 to 390 s each on 16 vCPUs (AMD EPYC, Intel Xeon).", "r²SCAN response to a field in VASP, 4 runs (96 to 100 atoms): 603 to 858 s each on 16 vCPUs (AMD EPYC, Intel Xeon).", "r²SCAN+rVV10 force constants in VASP, 4 runs (96 to 100 atoms): 363 to 887 s each on 16 vCPUs (AMD EPYC, Intel Xeon).", "r²SCAN+rVV10 elastic constants in VASP, 6 runs (96 to 103 atoms): 497 to 1,014 s each on 16 vCPUs (AMD EPYC, Intel Xeon).", "HSE06 levels in VASP, 4 runs (96 to 100 atoms): 92 to 179 s each on 16 vCPUs (AMD EPYC, Intel Xeon).", "r²SCAN optical spectrum in VASP, 4 runs (96 to 100 atoms): 284 to 504 s each on 16 vCPUs (AMD EPYC, Intel Xeon)."]}